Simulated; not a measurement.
{"formula": "V2Se3", "space_group": "P-1", "property": "magnetic ground state among collinear orders", "method": {"name": "r²SCAN", "program": "dft", "known_error": "On metals of V to Ni other than oxides and halides in our tests, it told rightly whether a magnet has a net moment or is an antiferromagnet in 82 of 96, made strong magnets' net moments 14% too large on average, and gave moments to 13 of 22 that have no magnetic order. Its competing phases and elements may have used any of our builds. Put on one zero, their energies agreed within 0.13 meV per atom in nine of ten, but about one magnetic run in fifty ended in another state."}, "notes": ["The moments are spins alone, and a site's is that within a sphere whose radius is about 0.4 of its atom's shortest bond.", "A label such as V1 counts that element's sites, in the structure's order.", "The polarisation is averaged over about 0.1 eV.", "Without a U, r²SCAN can turn an insulating sulfide or selenide with moments into a metal, as r²SCAN did GaV₄S₈ in our tests, though most such metals had no gap in HSE06 either.", "r²SCAN can give a metal moments that are too large, or that the real one lacks, and can choose the wrong order.", "r²SCAN's large moments on V made several metals' volumes over 5% too large in our tests."], "caution": "Some of these results are doubtful; see the notes after them.", "values": {"magnetic_order": "ferromagnetic", "kind_of_order_is_decided_in_this_method": true, "net_moment_μB_per_formula_unit": 4.0, "magnetisation_T": 0.46, "site_moments_μB": {"V1": 1.94, "V2": 1.99, "V3": 1.83, "Se1": -0.14, "Se2": -0.13, "Se3": -0.11}, "spin_polarisation_at_fermi_level_percent": 100, "whole_band_gap_of_the_insulating_spin_eV": 0.78, "list_of_orders": [{"order": "parallel spins", "energy_meV_per_magnetic_atom": 0}, {"order": "spins opposed in none of the V1–V3 pairs at 3.09 Å, half of the V3–V3 pairs at 3.34 Å, none of the V2–V3 pairs at 3.39 Å, half of the V3–V3 pairs at 3.73 Å, half of the V1–V3 pairs at 4.58 Å, half of the V1–V2 pairs at 4.63 Å and none of the V1–V3 pairs at 4.66 Å", "energy_meV_per_magnetic_atom": 36}, {"order": "spins opposed in none of the V1–V3 pairs at 3.09 Å, none of the V3–V3 pairs at 3.34 Å, none of the V2–V3 pairs at 3.39 Å, all of the V3–V3 pairs at 3.73 Å, none of the V1–V3 pairs at 4.58 Å, all of the V1–V2 pairs at 4.63 Å and all of the V1–V3 pairs at 4.66 Å", "energy_meV_per_magnetic_atom": 41}, {"order": "spins opposed in all of the V1–V3 pairs at 3.09 Å, none of the V3–V3 pairs at 3.34 Å, none of the V2–V3 pairs at 3.39 Å, all of the V3–V3 pairs at 3.73 Å, all of the V1–V3 pairs at 4.58 Å, none of the V1–V2 pairs at 4.63 Å and none of the V1–V3 pairs at 4.66 Å", "energy_meV_per_magnetic_atom": 66}]}, "structure": {"cell": {"a": 6.283, "b": 6.447, "c": 6.931, "alpha": 63.54, "beta": 62.33, "gamma": 58.34}, "sites": [["V", "1a", 0, 0, 0], ["V", "1h", 0.5, 0.5, 0.5], ["V", "2i", 0.1407, 0.2038, 0.4803], ["Se", "2i", 0.086, 0.4035, 0.7623], ["Se", "2i", 0.2465, 0.9119, 0.2572], ["Se", "2i", 0.4112, 0.7722, 0.7275]], "relaxed_in": "r²SCAN", "starting_structure": "a calculated one from the Alexandria database"}, "ground_state": {"method": "r²SCAN", "program": "dft", "energy_above_hull_meV_per_atom": 22}, "notes_on_the_results": {"notes": ["By their coarse meshes of k-points, the list's energies can be several meV off.", "Another structure of this formula, one built by analogy in space group P-1 too but with its atoms arranged differently, lies 18 meV per atom below the crystal.", "This is the lowest state found from 18 collinear starts. The list's distances and energies, per V, are from rougher runs with fewer k-points, on the structure relaxed from parallel spins. With the two compared states relaxed and with the full k-points, the best other state of short period (spins opposed in none of the V1–V3 pairs at 3.09 Å, none of V3–V3 at 3.34 Å, none of V2–V3 at 3.39 Å, all of V3–V3 at 3.73 Å, none of V1–V3 at 4.58 Å, all of V1–V2 at 4.63 Å and all of V1–V3 at 4.66 Å) lies 22 meV per V higher. An order that turns over less often, as with two layers up and two down, or unevenly, as with one spin in four, lies closer to parallel spins, at +13.0 meV per V with the full k-points, but isn't counted as the best other state. The list leaves out further states, from +52 up.", "The best other state, which lay at +41 meV per V in the rougher runs, has relaxed into a structure that differs from the ground state's by a strain of up to 2.4% and shifts of up to 0.10 Å. A start with parallel spins that is relaxed from there reaches no clearly lower form.", "It is a half-metal, with its gap in the minority spin."]}}